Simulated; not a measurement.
{"formula": "Sr2MgPuO6", "space_group": "P2_1/c", "property": "refractive index and optical absorption", "method": {"name": "r²SCAN with spin–orbit coupling, by independent particles, with the shift that would give HSE06's gap without the coupling, and without excitons, local fields or phonons", "program": "dft", "known_error": "In our tests it missed 15 measured gaps of compounds of Tl, Pb or Bi by 0.4 eV on average, mostly too low, and eight refractive indices were 4% too high."}, "notes": ["Each transition is smeared by 0.1 eV, which limits how well an onset is placed.", "The remaining notes are on the crystal's structure and ground state.", "Where empty 5f levels set the gap, that in r²SCAN can be far narrower than a hybrid functional's, and we haven't tested it against measurement.", "With spin–orbit coupling a gap in r²SCAN is usually too narrow, so it needn't be nearer the real one than the gap without."], "caution": "Some of these results are doubtful; see the notes after them.", "structure": {"cell": {"a": 5.765, "b": 5.778, "c": 9.909, "beta": 125.28}, "sites": [["Sr", "4e", 0.2411, 0.0291, 0.7486], ["Mg", "2a", 0, 0, 0], ["Pu", "2d", 0.5, 0, 0.5], ["O", "4e", 0.1839, 0.2156, 0.4652], ["O", "4e", 0.2476, 0.7188, 0.4629], ["O", "4e", 0.3238, 0.014, 0.2557]], "relaxed_in": "r²SCAN", "starting_structure": "a calculated one from the Alexandria database"}, "values": {"refractive_index_at_long_wavelengths": 1.95, "electronic_permittivity": 3.8, "refractive_index_at_589_nm": 1.99, "refractive_index_at_589_nm_by_polarisation": {"along b": 1.98, "at 12° from c": 1.98, "at 23° from a": 1.99}, "birefringence_at_long_wavelengths": 0.012, "birefringence_at_589_nm": 0.013, "abbe_number": 37, "onset_of_direct_absorption_at_1_per_μm_eV": 3.75, "onset_above_band_gap_eV": 0.08, "onset_of_direct_absorption_at_10_per_μm_eV": 5.35, "direct_absorption_at_589_nm_per_μm": 0, "efficiency_of_an_ideal_solar_cell_0.5_μm_thick_by_direct_absorption_percent": 0.4}, "ground_state": {"method": "r²SCAN", "program": "dft", "energy_above_hull_meV_per_atom": 11, "magnetic_order": "none"}, "notes_on_the_results": {"notes": ["Every transition is moved up by 2.46 eV, which without the coupling would make the least direct gap 3.84 eV, as in HSE06. The coupling narrows r²SCAN's least direct gap by 0.17 eV, to 1.22 eV, which the shift makes 3.68 eV. It narrows r²SCAN's band gap by 0.17 eV, and the same change turns the 3.84 eV in HSE06 into 3.67 eV.", "The polarisations' onsets lie close together: their spread, from where one reaches 1 per μm to where all do, is 0.07 eV.", "Up to 11 eV, the mean ε₂, smoothed by 0.1 eV, has peaks of 2.6 at 6.0 eV, 4.1 at 7.2 eV and 5.0 at 8.3 eV.", "Without the coupling, by the same functional and shift, absorption would reach 1 per μm at 5.34 eV, which is 1.50 eV above its band gap of 3.84 eV; the index at 589 nm would be 2.00; the Abbe number would be 36.8; a film's efficiency would be 0.1%.", "The shift exceeds the unshifted direct gap with the coupling, so the strength of the absorption near the edge is uncertain. r²SCAN misplaces the f levels of Pu, so the transitions from or to them are unreliable.", "HSE06's own gap with the coupling is 3.53 eV, where this spectrum takes 3.67.", "The remaining notes are on the crystal's structure and ground state.", "No moments are counted, by the atomic spheres and the net moment, but the run that gives the ground state's energy is spin-polarised, which the real crystal may not be. Its spin density's absolute value adds up to 0.14 μB per atom. Other results here may be for a state without spin.", "The ground state's band edges weren't searched for again with spin–orbit coupling, so its gap with that may be too wide."]}, "run_times": {"this_property": ["r²SCAN single point (20 atoms, 36 k-points): 21 s on 4 vCPUs (Intel Xeon).", "r²SCAN single point (20 atoms, 150 k-points): 17 s on 16 vCPUs (Intel Xeon).", "r²SCAN single point with band energies, 2 runs (20 atoms, 36 k-points): 11 s (bands at 35 k-points) and 23 s (bands at 97 k-points) on 16 vCPUs (Intel Xeon).", "HSE06 single point with band energies (40 atoms, 16 k-points, bands at 5 k-points): 4.8 min on 32 vCPUs (Intel Xeon).", "r²SCAN+SOC single point with band energies (20 atoms, 36 k-points, with a search for the band edges over many further k-points): 3.2 min on 16 vCPUs (AMD EPYC).", "r²SCAN+SOC single point with independent-particle optics (20 atoms, 40 k-points, 1,080-point k-mesh for the optics, 206 empty bands): 69 min on 32 vCPUs (Intel Xeon).", "r²SCAN single point with independent-particle optics (20 atoms, 40 k-points, 1,080-point k-mesh for the optics, 103 empty bands): 2.6 min on 16 vCPUs (AMD EPYC).", "r²SCAN single point with independent-particle optics (20 atoms, 72 k-points, 103 empty bands, k·p interpolation between the k-points): 17 min on 4 vCPUs (Intel Xeon).", "Together these used 43 vCPU-hours."]}}